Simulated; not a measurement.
{"formula": "Sr2PdO3", "space_group": "Immm", "property": "phonon spectrum", "method": {"name": "harmonic phonons by finite displacements in r²SCAN", "program": "Our DFT code for the forces and phonopy 4.13 for the interpolation, with our own scripts for the force constants and sums", "known_error": "In our tests of r²SCAN, 11 of 136 crystals with a measured structure had an imaginary mode, and in 7 crystals whose lowest mode was at 20i to 73i cm⁻¹, VASP's lay within 9 cm⁻¹ of it."}, "notes": ["The force constants are from frozen waves at 12 distinct wavevectors, on a superlattice that is at least 10 Å across.", "The LO–TO splitting is from Born charges and ε∞ found by perturbation theory in our DFT code with r²SCAN.", "The optical frequencies at Γ are without the shift of the longitudinal modes.", "The zone's boundary is listed only where a wave doubles the cell.", "The dispersion's lines are in the reciprocal axes of the conventional cell, and run from Γ up to the wave that doubles the primitive cell. A point with * is interpolated, which is least sure for the lowest branches, and can make a real mode imaginary. At ζ = 0 the longitudinal modes have their shift for that direction.", "A negative frequency is an imaginary one.", "Wavevectors q are in the reciprocal axes of the conventional cell."], "caution": "Some of these results are doubtful; see the notes after them.", "structure": {"cell": {"a": 3.533, "b": 4, "c": 12.797}, "sites": [["Sr", "4i", 0, 0, 0.353], ["Pd", "2a", 0, 0, 0], ["O", "2d", 0.5, 0, 0.5], ["O", "4i", 0, 0, 0.1602]], "relaxed_in": "r²SCAN", "starting_structure": "a measured one from the Crystallography Open Database"}, "values": {"has_imaginary_modes": true, "most_imaginary_frequency_cm-1": -89, "most_imaginary_at": "Γ", "highest_frequency_cm-1": 749, "optical_frequencies_at_gamma_cm-1": [-89, 116, 119, 139, 180, 183, 188, 207, 241, 246, 270, 316, 464, 544, 624], "highest_longitudinal_frequency_at_gamma_cm-1": 724, "frequencies_at_zone_boundary_cm-1": {"q = (0, 1/2, 1/2)": [-80, 60, 111, 126, 126, 152, 154, 156, 190, 205, 206, 270, 270, 379, 396, 512, 525, 744], "q = (0, 0, 1)": [-80, 61, 79, 84, 85, 135, 144, 150, 177, 178, 185, 254, 254, 275, 327, 562, 583, 624], "q = (1/2, 0, 1/2)": [11, 97, 102, 111, 114, 138, 140, 187, 210, 211, 216, 287, 316, 342, 345, 494, 529, 620], "q = (1/2, 1/2, 0)": [90, 107, 127, 136, 144, 152, 178, 182, 188, 196, 247, 254, 301, 304, 360, 488, 516, 731]}, "dispersion_cm-1": {"(ζ, 0, 0)": {"ζ = 0": [-88, 0, 0, 0, 116, 119, 139, 180, 188, 204, 207, 241, 270, 316, 356, 464, 544, 624], "ζ = 1/4*": [-57, 51, 62, 113, 119, 136, 136, 178, 182, 217, 227, 264, 283, 324, 362, 466, 534, 632], "ζ = 1/2": [13, 98, 100, 114, 114, 135, 143, 188, 202, 210, 225, 287, 307, 342, 354, 492, 529, 620], "ζ = 3/4*": [-48, 86, 98, 104, 112, 138, 140, 169, 175, 213, 216, 267, 282, 307, 337, 536, 545, 636], "ζ = 1": [-80, 61, 79, 84, 85, 135, 144, 150, 177, 178, 185, 254, 254, 275, 327, 562, 583, 624]}, "(0, ζ, 0)": {"ζ = 0": [-89, 0, 0, 0, 116, 119, 177, 180, 183, 188, 207, 241, 246, 270, 345, 464, 544, 724], "ζ = 1/4*": [-82, 72, 74, 117, 123, 125, 167, 173, 179, 198, 199, 231, 258, 333, 377, 481, 538, 739], "ζ = 1/2": [-80, 57, 112, 125, 136, 143, 155, 158, 191, 202, 206, 270, 273, 369, 403, 511, 526, 744], "ζ = 3/4*": [-71, 83, 91, 98, 129, 134, 170, 172, 184, 189, 190, 204, 263, 344, 362, 520, 537, 714], "ζ = 1": [-80, 61, 79, 84, 85, 135, 144, 150, 177, 178, 185, 254, 254, 275, 327, 562, 583, 624]}, "(0, 0, ζ)": {"ζ = 0": [-89, 0, 0, 0, 116, 119, 139, 183, 187, 188, 207, 246, 270, 279, 316, 544, 608, 624], "ζ = 1/4*": [-88, 17, 22, 43, 113, 117, 140, 180, 181, 188, 207, 248, 268, 278, 318, 546, 606, 624], "ζ = 1/2": [-85, 35, 44, 83, 105, 109, 142, 166, 179, 187, 202, 251, 261, 277, 322, 550, 598, 624], "ζ = 3/4*": [-81, 51, 64, 93, 97, 118, 143, 153, 177, 185, 189, 253, 256, 275, 326, 557, 589, 624], "ζ = 1": [-80, 61, 79, 84, 85, 135, 144, 150, 177, 178, 185, 254, 254, 275, 327, 562, 583, 624]}}, "density_of_states": {"bin_width_cm-1": 40, "percent_of_modes": [1, 4, 13, 17, 16, 9, 6, 6, 6, 3, 0, 0, 5, 5, 0, 1, 1, 1, 2], "percent_imaginary": 2.5}, "mean_frequency_cm-1": null, "zero_point_energy_meV_per_atom": null, "vibrational_entropy_J_per_K_mol_atoms": null, "isochoric_heat_capacity_J_per_K_mol_atoms": null}, "measured": ["The measured heat capacity is 21.17 J/(K·mol of atoms), at room temperature, by relaxation calorimetry (Bessas et al., Physica B: Condensed Matter, 2019).", "A measured heat capacity is at constant pressure, and so tends to lie above one at constant volume. It also includes any share of the spins and of the conduction electrons."], "ground_state": {"method": "r²SCAN", "program": "our DFT code", "energy_above_hull_meV_per_atom": 0, "magnetic_order": "none"}, "notes_on_the_results": {"notes": ["There are imaginary modes at 5 of the 12 wavevectors that were calculated. The lowest calculated mode is 89i cm⁻¹ at Γ. It has 52% of its kinetic energy on O, 36% on Pd and 11% on Sr, and moves the atoms mostly along a. O moves furthest. So the crystal would distort at 0 K, unless zero-point motion prevents it. Heat can make such a structure stable, which harmonic phonons can't show.", "The sums over the modes don't count as values, since they need every mode to be real. With every imaginary mode, which is 2.5% of all, taken as a real one of the same size, the sums over the zone give a mean frequency of 251 cm⁻¹, a zero-point energy of 46.8 meV per atom, and at 298 K an entropy of 27.5 and a heat capacity of 21.5 J/(K·mol of atoms). The lowest gap in the spectrum runs from 404 to 464 cm⁻¹.", "The remaining notes are on the crystal's structure and ground state.", "In our tests on compounds of Rh, Ir, Pd, Pt or Au with oxygen or a halogen, so narrow a gap in r²SCAN was typically 45 to 65% narrower than HSE06's, which may itself be too wide."]}, "run_times": {"this_property": ["Our DFT code, r²SCAN single point, 9 runs (6 atoms, 576 k-points): 12 to 51 s each on 4 vCPUs (AMD EPYC), summing to 4.6 min.", "Our DFT code, r²SCAN single point, 57 runs: from 13 s (12 atoms, 288 k-points) to 62 s (24 atoms, 144 k-points) on 16 vCPUs, summing to 27 min.", "Our DFT code, r²SCAN DFPT permittivity and Born charges with their ground state (6 atoms, 243 k-points, further k-points of its own for the field's response): 22 s on 16 vCPUs (AMD EPYC).", "phonopy, phonon spectrum and thermal properties from given force constants (6 atoms): 2 s on 4 vCPUs (Intel Xeon).", "phonopy, phonon density of states from given force constants (6 atoms): 2 s on 4 vCPUs (Intel Xeon).", "phonopy, phonon dispersion from given force constants (6 atoms): 1 s on 4 vCPUs (Intel Xeon).", "Together these used 7.5 vCPU-hours."]}}